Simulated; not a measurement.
{"formula": "Sc2Pt9Au", "space_group": "P4/mmm", "property": "Mössbauer parameters", "of": {"nucleus": "197Au"}, "method": {"name": "r²SCAN", "program": "dft", "known_error": "Those of linear gold(I) were 11 to 38% too small, and those of square-planar gold(III) up to 1.9 mm/s off, most of all where the measured one is near zero."}, "notes": ["Spin–orbit coupling is left out, which can move the gradients at and beside Pt and Au. In our tests it moved some heavy elements' by next to nothing, and Bi's in Bi₂Se₃ by over half."], "structure": {"cell": {"a": 3.964, "c": 12.048}, "sites": [["Sc", "2g", 0, 0, 0.3323], ["Pt", "1c", 0.5, 0.5, 0], ["Pt", "2e", 0, 0.5, 0.5], ["Pt", "2h", 0.5, 0.5, 0.3359], ["Pt", "4i", 0, 0.5, 0.1713], ["Au", "1a", 0, 0, 0]], "relaxed_in": "r²SCAN", "starting_structure": "a calculated one from the Alexandria database"}, "values": {"sites": {"Au": {"isomer_shift_mm_per_s": null, "quadrupole_splitting_mm_per_s": 0.36, "Vzz_1e21_V_per_m2": 3.39, "asymmetry": 0, "Vzz_axis": "along c"}}}, "ground_state": {"method": "r²SCAN", "program": "dft", "energy_above_hull_meV_per_atom": 20, "magnetic_order": "none"}, "notes_on_the_results": {"notes": ["The parameters are for atoms at rest. Velocities are for the γ ray of 77.3 keV. The splitting has the sign of eQVzz, for the ground level's tabulated quadrupole moment Q of +547 mb (Stone, IAEA, INDC(NDS)-0833, 2021).", "At Au the isomer shift comes out as +0.31 mm/s.", "By Löwdin's projections in the DFT code, Au's d orbitals hold 9.67 electrons, and dxy + dx²−y² − (dxz + dyz)/2 − dz² is −0.02, with z along the axis of Vzz. These counts move charge from anions to cations, so they compare only between sites with like neighbours, and to about 0.03 electron. A positive imbalance makes Vzz more positive, but uneven p orbitals, which aren't counted, often outweigh it.", "The isomer shift is against a source in Pt, from the density at the nucleus by a straight line that is fitted to the measured shifts of 12 sites. It misses those by nearly a fifth of their range, so the shift isn't given as a value."]}, "run_times": {"this_property": ["r²SCAN single point with electric field gradients (12 atoms, 972 k-points): 1.9 min on 4 vCPUs (Intel Xeon).", "r²SCAN single point with electric field gradients on a coarser k-mesh as a check (12 atoms, 486 k-points): 56 s on 4 vCPUs (Intel Xeon).", "r²SCAN single point (12 atoms, 486 k-points): 51 s on 4 vCPUs (Intel Xeon).", "Together these used 15 vCPU-minutes."]}}